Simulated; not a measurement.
{"film": "porous organosilicate glass (SiCOH) with two methyl groups to three Si", "guest": "Cs", "charge": "+1", "method": "Plane-wave PAW DFT in our DFT code, at Γ, in fixed periodic cells with one added atom of the guest. Many starts were proposed by a learned potential, and r²SCAN found every structure here, with a cutoff of 330 eV, coarse grids and a held total spin. Energies are single points at those structures, with a free spin and the program's search for lower electronic states, in r²SCAN, r²SCAN+rVV10 and PBEsol at 570 eV, and in HSE06 and DD-PBE0 at 510 eV. (The cutoffs are smooth, and the program's warnings quote their upper ends, 10% higher.) Another method may prefer another site, spin or path than r²SCAN's. DD-PBE0 is PBE0 with 1/ε∞ of exact exchange, here 0.54. A full shell with a wide gap was tested for a magnetic state only in r²SCAN. There is no spin–orbit coupling, and no thermal or zero-point term. A cell's highest filled and lowest empty Kohn–Sham levels are given where they lie at the guest, shifted for its images, which can put them outside the gap.", "cells": "The film is modelled by 5 periodic cells, with no surface, which were chosen from 12 for a low energy and a wide gap. Each was built from chosen groups, with no dangling bond, by Wooten, Winer and Weaire's bond switching on our own rough springs, at a chosen 1.12 g/cm³ and around a pore about 1 nm wide, so its chemistry is assumed, and a deposited film has more defects. The learned potential PET-MAD-S 1.6 then relaxed each, with or without a brief anneal, and kept whichever of 50 or more local disturbances lowered it, and r²SCAN+rVV10 relaxed it to zero stress. This record uses 3 of them.", "check_against_measurements": "This film and charge haven't been checked. In the method's main check, which it missed, singly charged ions' barriers in SiO₂ and As₂Se₃ were about a quarter too low. Six looser comparisons were from 56% too low to 31% too high, and four disputed or doubtful measurements were missed by factors of 2 to 9.", "known_errors": "Cells' barriers scatter by a median 21% of their mean. A missed chain leaves a barrier too high, and a missed site too low. Searched twice as hard from another seed, 11 barriers under 2.8 eV moved by a mean of 7% (37% at worst). Higher ones are usually too high: 11 moved by a mean of 12% (39% at worst), mostly downwards. The RPA, at r²SCAN's structures, differed from 113 full shells' barriers by a mean of 4%, and VASP's r²SCAN from 14 barriers by 1%. In cells four times as large, 9 barriers at charge +1 moved by a mean of 1.4%, and 3 other saddles weren't found again. Real films have rarer and deeper traps, and other defects, than a few small cells do.", "film_alone": {"atoms_in_a_cell": {"Si": 27, "C": 18, "O": 45, "H": 54}, "density_g_per_cm3": 1.29, "r²SCAN_permittivity_at_Γ_as_a_median_of_three_cells": {"static": 2.59, "optical": 1.85}, "gap_at_Γ_eV": {"r²SCAN": 6.39, "r²SCAN+rVV10": 6.26, "PBEsol": 5.65, "HSE06": 7.02, "DD-PBE0": 10.24}}, "definitions": "A cell's barrier is the highest top on the lowest chain of hops found that takes the guest from its lowest site to a site at least 10 Å away, and counts from the lowest site. The search, in r²SCAN, pulled the guest from the low sites in many directions, ran elastic bands between some of them, converged the saddles that mattered, and relaxed to both sides of each. The other methods were run only at the first site and r²SCAN's one or two highest tops, so they can miss their own highest. It's that atom's own barrier, with no field and no other defect. The charge is the whole cell's, and the barrier has no correction for its images. The film's strain energy is that of its atoms as they stand, with the guest taken away, over the untouched film. Its lasting change compares the last site with the first, each emptied and relaxed. Two of the film's atoms count as bonded up to 0.33 Å over their covalent radii's sum, unless both are Si, Ge, B or P and they share two or more N, O or C neighbours. A bond is listed as broken or made only if their distance also changes by over 0.5 Å, and a metal's contacts with metals, Si or Ge aren't listed.", "this_charge's_mean_energy_over_the_stablest_at_mid-gap_eV": {"r²SCAN": 0.0, "HSE06": 0.0}, "mean_barrier_eV": {"r²SCAN": 0.58, "r²SCAN+rVV10": 0.62, "PBEsol": 0.54, "HSE06": 0.57, "DD-PBE0": 0.55}, "methods_spread_percent_of_r²SCAN's": 14, "methods_agree_on_the_cells'_order": true, "rates": {"about": "log₁₀ of the rate a second of such a move, from each method's mean barrier, with an assumed prefactor of 10¹³ a second, no field, and the film and the charge unchanged. An error of 0.2 eV is 1.5 powers of ten at 400 °C.", "100 °C": {"r²SCAN": 5.2, "r²SCAN+rVV10": 4.6, "PBEsol": 5.7, "HSE06": 5.3, "DD-PBE0": 5.6, "r²SCAN's_slowest_and_fastest_cells": [3.1, 8.5]}, "400 °C": {"r²SCAN": 8.7, "r²SCAN+rVV10": 8.4, "PBEsol": 9.0, "HSE06": 8.7, "DD-PBE0": 8.9, "r²SCAN's_slowest_and_fastest_cells": [7.5, 10.5]}}, "by_cell": {"cell 1": {"search": "166 pulls and 5 bands met 72 sites and 10 converged saddles, in 8,379 force calls, of which the last 3,982 gained little or nothing.", "barrier_eV": {"r²SCAN": 0.68, "r²SCAN+rVV10": 0.73, "PBEsol": 0.62, "HSE06": 0.67, "DD-PBE0": 0.66, "r²SCAN in VASP 6.6.1": 0.68}, "r²SCAN": {"lowest_site": {"film's_bonds_changed": "none", "neighbours_Å": "O 3.08, H 3.10, O 3.17, O 3.24, O 3.28, O 3.50, O 3.61, O 3.65", "guest's_Bader_charge_e": 0.93, "cell's_moment_μB": 0, "film's_strain_energy_eV": 0.29, "atoms_within_3.6_Å_of_the_guest_xyz": "O 1.90 -0.68 -2.33; H -1.73 0.08 2.58; O 1.75 2.60 0.45; O 1.43 -1.31 2.60; O -0.83 -2.40 2.07; H -0.33 -2.82 -1.80; H -1.05 -1.57 -2.84; O -0.33 2.89 1.96"}, "highest_top": {"distance_from_the_lowest_site_Å": 9.5, "film's_bonds_changed_since_then": "none", "neighbours_Å": "H 2.76, H 2.93, O 2.96, O 3.04, H 3.06, O 3.47, O 3.52", "guest's_Bader_charge_e": 0.92, "cell's_moment_μB": 0, "film's_strain_energy_eV": 0.47, "atoms_within_3.6_Å_of_the_guest_xyz": "H 2.39 1.05 -0.88; H 1.66 2.41 0.07; O -1.53 0.26 -2.52; O 1.97 -1.69 1.58; H -0.48 -2.62 -1.51; C 2.19 2.12 -0.84; H -2.15 -2.27 -0.97; C -1.52 -2.49 -1.83; O 0.56 -0.48 3.39; O -0.14 2.45 -2.52"}, "hops": [{"top_eV": 0.65, "neighbours_at_the_top_Å": "O 3.02, H 3.10, O 3.12, H 3.26, H 3.31", "next_site_eV": 0.28, "neighbours_there_Å": "H 3.06, O 3.14, O 3.15, O 3.21, H 3.28, O 3.31, O 3.60", "guest_moves_Å": 6.4, "film's_largest_move_Å": 1.7}, {"top_eV": 0.44, "top_is": "the highest point of a pull or a band, as no saddle converged", "neighbours_at_the_top_Å": "H 2.92, O 3.01, O 3.19", "next_site_eV": 0.29, "neighbours_there_Å": "H 2.95, O 3.11, O 3.12, H 3.21, O 3.22, O 3.35, O 3.65", "guest_moves_Å": 0.2, "film's_largest_move_Å": 1.4, "lesser_sites_passed": 1}, {"top_eV": 0.68, "top_is": "the highest point of a pull or a band, as no saddle converged", "neighbours_at_the_top_Å": "H 2.76, H 2.93, O 2.96, O 3.04, H 3.06, O 3.47, O 3.52", "next_site_eV": 0.28, "neighbours_there_Å": "H 2.98, O 3.07, O 3.12, H 3.20, O 3.21, O 3.32, O 3.44, O 3.46, O 3.54", "guest_moves_Å": 4.8, "film's_largest_move_Å": 2.8, "lesser_sites_passed": 1}], "film's_bonds_changed_at_the_end": "none", "lasting_change_in_the_film_eV": 0.04}}, "cell 2": {"search": "98 pulls and 4 bands met 28 sites and 5 converged saddles, in 4,798 force calls, of which the last 3,853 gained little or nothing.", "barrier_eV": {"r²SCAN": 0.73, "r²SCAN+rVV10": 0.78, "PBEsol": 0.68, "HSE06": 0.69, "DD-PBE0": 0.69}, "r²SCAN": {"lowest_site": {"film's_bonds_changed": "none", "neighbours_Å": "O 3.21, O 3.22, O 3.23, O 3.52, O 3.56", "guest's_Bader_charge_e": 0.95, "cell's_moment_μB": 0, "film's_strain_energy_eV": 0.26, "atoms_within_3.6_Å_of_the_guest_xyz": "O -0.27 3.07 0.90; O 3.16 0.22 -0.57; O -1.69 2.51 -1.15; H 1.50 -0.16 -3.17; O 2.85 0.58 1.99; H 0.28 -0.18 3.53; O -3.36 0.57 -1.02"}, "highest_top": {"distance_from_the_lowest_site_Å": 5.3, "film's_bonds_changed_since_then": "none", "neighbours_Å": "H 2.90, O 3.06, H 3.10, H 3.21, O 3.41", "guest's_Bader_charge_e": 0.94, "cell's_moment_μB": 0, "film's_strain_energy_eV": 0.37, "atoms_within_3.6_Å_of_the_guest_xyz": "H 1.26 -0.22 -2.61; O -0.84 2.64 -1.30; H -2.24 1.62 1.41; H 1.40 -1.95 -2.11; H 3.19 0.33 -0.08; H 2.74 1.82 0.80; O 1.61 2.25 -2.00; C 1.38 -1.25 -2.95"}, "hops": [{"top_eV": 0.73, "neighbours_at_the_top_Å": "H 2.90, O 3.06, H 3.10, H 3.21, O 3.41", "next_site_eV": 0.14, "neighbours_there_Å": "O 3.13, H 3.22, O 3.32, O 3.34, O 3.46, O 3.57", "guest_moves_Å": 9.1, "film's_largest_move_Å": 2.3, "lesser_sites_passed": 2}, {"top_eV": 0.27, "neighbours_at_the_top_Å": "O 2.98, H 3.13, H 3.16, O 3.25, O 3.31", "next_site_eV": 0.25, "neighbours_there_Å": "O 3.05, H 3.11, H 3.11, O 3.11, O 3.21, O 3.24, O 3.37, O 3.41", "guest_moves_Å": 2.5, "film's_largest_move_Å": 1.4}], "film's_bonds_changed_at_the_end": "none", "lasting_change_in_the_film_eV": 0.06}}, "cell 3": {"search": "133 pulls and 7 bands met 49 sites and 8 converged saddles, in 4,878 force calls, of which the last 3,823 gained little or nothing.", "barrier_eV": {"r²SCAN": 0.34, "r²SCAN+rVV10": 0.35, "PBEsol": 0.32, "HSE06": 0.34, "DD-PBE0": 0.31}, "r²SCAN": {"lowest_site": {"film's_bonds_changed": "none", "neighbours_Å": "O 3.04, O 3.10, O 3.36, O 3.59", "guest's_Bader_charge_e": 0.95, "cell's_moment_μB": 0, "film's_strain_energy_eV": 0.21, "atoms_within_3.6_Å_of_the_guest_xyz": "O -0.38 2.76 1.22; O -2.57 1.67 0.50; H 0.94 -2.53 1.99; O -2.10 -2.23 1.39; H 2.80 -1.34 1.32; H 0.66 -3.29 0.40; O 2.13 2.76 0.85"}, "highest_top": {"distance_from_the_lowest_site_Å": 5.5, "film's_bonds_changed_since_then": "none", "neighbours_Å": "O 3.07, H 3.10, O 3.11, O 3.64", "guest's_Bader_charge_e": 0.95, "cell's_moment_μB": 0, "film's_strain_energy_eV": 0.35, "atoms_within_3.6_Å_of_the_guest_xyz": "O 2.13 1.90 1.14; H -1.84 1.65 1.88; O 2.70 0.98 -1.19; H -0.79 -0.37 -3.34"}, "hops": [{"top_eV": 0.17, "top_is": "the highest point of a pull or a band, as no saddle converged", "neighbours_at_the_top_Å": "H 3.02, H 3.08, O 3.20, O 3.30, O 3.51, O 3.55, O 3.67", "next_site_eV": 0.08, "neighbours_there_Å": "O 3.03, O 3.11, O 3.25, O 3.35", "guest_moves_Å": 4.9, "film's_largest_move_Å": 1.0, "lesser_sites_passed": 2}, {"top_eV": 0.34, "neighbours_at_the_top_Å": "O 3.07, H 3.10, O 3.11, O 3.64", "next_site_eV": 0.17, "neighbours_there_Å": "H 3.14, O 3.23, H 3.25, H 3.26, O 3.26, O 3.32, O 3.44", "guest_moves_Å": 5.1, "film's_largest_move_Å": 2.2, "lesser_sites_passed": 1}, {"top_eV": 0.22, "top_is": "the highest point of a pull or a band, as no saddle converged", "neighbours_at_the_top_Å": "O 3.09, H 3.10, H 3.11, H 3.12, O 3.20, O 3.41, O 3.62", "next_site_eV": 0.11, "neighbours_there_Å": "H 3.00, H 3.08, O 3.11, H 3.15, O 3.28, O 3.28, O 3.64", "guest_moves_Å": 1.7, "film's_largest_move_Å": 2.2}, {"top_eV": 0.24, "neighbours_at_the_top_Å": "O 2.99, H 3.02, H 3.12, H 3.17, H 3.18", "next_site_eV": 0.13, "neighbours_there_Å": "O 3.10, O 3.12, H 3.19, H 3.23, H 3.23, O 3.37, O 3.57", "guest_moves_Å": 2.7, "film's_largest_move_Å": 1.3}], "film's_bonds_changed_at_the_end": "none", "lasting_change_in_the_film_eV": 0.0}}}, "doubts": ["Some of these results are doubtful; see the notes after them."], "notes_on_the_results": {"doubts": ["The highest top in cell 1 is the highest point of a pull or a band, as no saddle converged, so it's rough, and more often too high than too low."]}, "run_times": ["further relaxations at one charge, in r²SCAN at the searches' cutoff, in our DFT code, 3 runs (145 atoms): 785 to 1,140 s each on 8 vCPUs (AMD EPYC).", "a stretch of the search for hops, in r²SCAN at the searches' cutoff, in our DFT code, 5 runs (145 atoms): 5,841 to 7,903 s each on 16 vCPUs (AMD EPYC, Intel Xeon).", "single points in r²SCAN, with the search for lower states, in our DFT code, 9 runs (144 to 145 atoms): 59 to 508 s each on 8 vCPUs (AMD EPYC, AMD EPYC 9755, Intel Xeon).", "single points in r²SCAN, then r²SCAN+rVV10, then PBEsol, with the search for lower states, in our DFT code, 8 runs (145 atoms): 85 to 249 s each on 8 vCPUs (AMD EPYC, AMD EPYC 9755, Intel Xeon).", "single points in HSE06, then DD-PBE0, with the search for lower states, in our DFT code, 8 runs (145 atoms): 17 to 34 s each on one H100.", "relaxations of the film with the guest taken out, in r²SCAN at the searches' cutoff, in our DFT code, 3 runs (144 atoms): 263 to 364 s each on 4 vCPUs (AMD EPYC, AMD EPYC 9755)."]}